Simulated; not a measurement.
{"molecule": "SbF3", "what": "The cross section and rate for the ionisation of antimony trifluoride by electrons, with its polarisability, in the gas", "formula": "F3Sb", "about": "Each species is calculated as one molecule in vacuum, in its lowest form found. Molecules are chosen to fill series, and some have never been made.", "series": ["The ions of MF3, in the gas", "The ions of SbF2X, in the gas", "The ions of SbX3, in the gas", "The ions of SbH₃₋ₙFₙ, in the gas", "The ions of SbFₙ, in the gas", "The ions of SbF₃₋ₙClₙ, in the gas", "The ions of SbF₃₋ₙBrₙ, in the gas"], "method": {"structure": "The lowest form found of the neutral, a singlet, from starts that the learned potential OrbMol-v2 proposed. It was relaxed in ωB97X-D3(BJ), in PySCF.", "cross_section": "The binary-encounter-Bethe (BEB) model of Kim and Rudd (Phys. Rev. A 50, 3954), a formula with no fitted constant, on the binding and kinetic energies of Hartree–Fock orbitals from PySCF 2.15.1. Those are in def2-TZVP. The level with the largest share (90%) of the orbital that ωB97X-D3(BJ)'s ion lacks is moved to ωB97M-V's vertical ionisation energy, as is any that lies above that, and the others keep Hartree–Fock's energies, which are often too deep. The rates depend strongly on those levels, so they're rougher than the peak. It's the total over all the ions that a collision gives, but leaves out excitation followed by autoionisation. Orbitals of like energies are listed together. Atoms beyond Ne have that basis uncontracted, and SBKJC core potentials, after Huo and Kim (Chem. Phys. Lett. 319, 576). Ionisation from those cores is left out.", "on_G₀W₀'s_levels": "The same sum, on ωB97X-D3(BJ)'s orbitals in that basis, with their binding energies from PySCF's G₀W₀ (density-fitted, by analytic continuation), and with no level moved. Each estimates a band of the photoelectron spectrum, without spin–orbit coupling, though beyond about 20 eV a real band often breaks up into satellites. Levels that DFT puts deeper than 40 eV only keep DFT's energies, and are marked so. A level's make-up is Löwdin's, in the free atoms' orbitals.", "dipole_and_polarisability": "ωB97M-V without its VV10 term, in PySCF, with all electrons in x2c-TZVPPall and diffuse functions. The polarisability is the electronic part alone, from the dipole in small static fields."}, "checks_against_measurements": ["On 13 measured peak cross sections of main-group molecules (etchants, CO2 and halides of Si, Ga, Ge and Sn), BEB on Hartree–Fock's levels is off by a mean of 1.54 Å² (20.6%), and it misses the limits that were set beforehand (20% in values, 50% in their differences, and 85% of those with the right sign). Its mean signed error is -9.8%, and its largest is 3.71 Å². Its differences between related molecules are 38% off, and 10 of the 11 that are clearly not zero have the right sign. On those 13, BEB on G₀W₀'s levels is off by 22.7%, and misses the limits too. On 7 more (alcohols, oxides of nitrogen and C2H2), which are too few to judge, the two are off by 12.5% and 20.6%, or 16.1% and 19.5% with a rough value for SiMe4.", "The rates, and the cross sections away from the peak, aren't checked.", "On 240 measured photoelectron bands up to 20 eV, of 50 small closed-shell molecules with no metal (matched in order), G₀W₀ is off by a mean of 0.24 eV (1.6%) and at most 1.0 eV, which passes the limit of 3% that was set beforehand. On 58 measured first bands of closed shells, many with heavy atoms, G₀W₀ is off by a mean of 0.15 eV (1.3%) and at most 0.5 eV, which passes the limit of 3% that was set beforehand. Radicals' aren't checked.", "On 16 measured polarisabilities (of hydrides, halides, three metallocenes and OsO4), ωB97M-V is off by a mean of 0.31 Å³ (3.6%), which passes the limit of 6% that was set beforehand, as do its trends. It had no case like this one, so this counts as unchecked."], "vertical_ionisation_energy_eV": {"ωB97M-V": 12.33, "PBE0-D3(BJ)": 12.22, "r²SCAN-D4": 12.04, "B2GP-PLYP-D3(BJ)": 12.34, "CCSD(T)": 12.33}, "Hartree–Fock_orbitals_[binding_eV,kinetic_eV,electrons]": [[12.9, 37.5, 2, "moved to the ionisation energy"], [17.2, 85.6, 6], [17.8, 81.1, 4], [18.3, 73.6, 2], [18.8, 73.9, 4], [22.2, 53.5, 2], [42.6, 103.3, 6], [715.3, 1013.4, 6]], "BEB_cross_section_Å²": {"15 eV": 0.198, "20 eV": 0.858, "30 eV": 2.77, "50 eV": 4.79, "70 eV": 5.62, "100 eV": 5.96, "200 eV": 5.37, "500 eV": 3.5, "1000 eV": 2.22}, "its_peak": {"eV": 106, "Å²": 5.97}, "BEB_rate_coefficient_for_Maxwellian_electrons_m³_per_s": {"kT = 2 eV": {"value": 2.8e-17, "with_the_methods'_highest_and_lowest_ionisation_energies": [2.8e-17, 3.2e-17]}, "kT = 3 eV": {"value": 3.5e-16, "with_the_methods'_highest_and_lowest_ionisation_energies": [3.5e-16, 3.9e-16]}, "kT = 5 eV": {"value": 3.5e-15, "with_the_methods'_highest_and_lowest_ionisation_energies": [3.5e-15, 3.7e-15]}, "kT = 10 eV": {"value": 2.6e-14, "with_the_methods'_highest_and_lowest_ionisation_energies": [2.6e-14, 2.7e-14]}}, "on_G₀W₀'s_levels": {"G₀W₀_levels_[binding_eV,kinetic_eV,electrons,make-up]": [[12.5, 50.6, 2, "45% F 2p, 33% Sb 5s"], [14.9, 87.0, 6, "99% F 2p"], [15.5, 81.6, 4, "99% F 2p"], [16.2, 68.4, 2, "83% F 2p"], [16.7, 73.8, 4, "86% F 2p"], [20.2, 49.0, 2, "50% F 2p, 40% Sb 5s"], [36.5, 103.4, 6, "90% F 2s"], [673.6, 1012.9, 6, "100% F 1s", "DFT's"]], "BEB_cross_section_Å²": {"15 eV": 0.156, "20 eV": 1.33, "30 eV": 3.56, "50 eV": 5.82, "70 eV": 6.69, "100 eV": 7.02, "200 eV": 6.24, "500 eV": 4.03, "1000 eV": 2.54}, "its_peak": {"eV": 102, "Å²": 7.02}, "BEB_rate_coefficient_for_Maxwellian_electrons_m³_per_s": {"kT = 2 eV": 3.4e-17, "kT = 3 eV": 4.7e-16, "kT = 5 eV": 4.7e-15, "kT = 10 eV": 3.4e-14}, "agreement": "Its first level, at 12.49 eV, is 1% above ωB97M-V's vertical ionisation energy. Its peak is 18% above that on Hartree–Fock's levels, and its rate at kT = 3 eV is 34% above theirs."}, "in_ωB97M-V": {"dipole_moment_D": 3.76, "mean_polarisability_Å³": 5.43}, "atoms_in_ωB97X-D3(BJ)_Å": "Sb 0.000 0.000 0.000; F 1.598 -0.878 -0.488; F 0.838 1.651 0.368; F 0.033 -0.595 1.791", "run_times": ["ωB97X-D3(BJ) relaxations of a neutral species, with its vibrations, and its single points in four functionals and with spin–orbit coupling, and its ions at that structure, its Hartree–Fock orbitals and its dipole in small fields, in PySCF (4 atoms): 130 s on 4 vCPUs (AMD EPYC).", "ωB97X-D3(BJ) single points of a neutral and its cation, with the neutral's Hartree–Fock orbitals and G0W0 levels, in PySCF (4 atoms): 23 s on 4 vCPUs (AMD EPYC)."]}